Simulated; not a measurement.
{"formula": "Ti6RhGa5", "space_group": "Immm", "property": "relaxed structure and formation energy", "method": {"name": "r²SCAN", "program": "dft", "known_error": "On alloys and other crystals with few anions or none in our tests, it missed measured formation enthalpies by 0.05 eV per atom and volumes by 1.5% on average. Its competing phases and elements may have used any of our builds. Put on one zero, their energies agreed within 0.13 meV per atom in nine of ten, but about one magnetic run in fifty ended in another state."}, "notes": ["A learned potential took the relaxation's first steps, and DFT finished it. No distortion of lower symmetry was looked for, except any that an order of spins or orbitals brings, so the crystal may be unstable against one.", "The hull is built from a list of measured and predicted phases of these elements, in the same method. Most of those were relaxed by a learned potential and then loosely by DFT, which in a few left the potential's cell as it was.", "In our tests the cohesive energies of 22 transition metals missed by 0.4 eV per atom on average, and a compound carries its elements' errors in proportion.", "The states at the Fermi level are averaged over about 0.1 eV.", "A label such as Ti1 counts that element's sites, in the structure's order.", "The formation energy is relative to ω-Ti (lower in r²SCAN than its usual form), fcc Rh and α-Ga.", "Our list of phases has no other structure of this formula, so none was compared."], "caution": "Some of these results are doubtful; see the notes after them.", "values": {"formation_energy_eV_per_atom": -0.567, "energy_above_hull_meV_per_atom": 25, "cohesive_energy_eV_per_atom": 4.55, "band_gap_eV": 0.0, "states_at_fermi_level_per_eV_per_atom": 0.63, "unenhanced_sommerfeld_coefficient_mJ_per_K2_per_mol_of_atoms": 1.49, "density_g_per_cm3": 6.65, "volume_Å3_per_atom": 15.37, "magnetic_order": "antiferromagnetic", "kind_of_order_is_decided_in_this_method": true, "net_moment_μB_per_formula_unit": 0.0, "dimensions_of_bonding": 3, "is_polar": false, "nearest_neighbours_Å": {"Ti–Ga": 2.74, "Ti–Rh": 2.75, "Ga–Ga": 2.78}, "neighbours": {"Ti1": "6 Ga (2 at 2.74, 2 at 2.80 and 2 at 2.81 Å), 2 Rh at 2.75 Å and 4 Ti at 2.80 Å [cuboctahedron]", "Ti2": "7 Ga at 2.77 to 2.84 Å, 4 Ti (2 at 2.79 and 2 at 2.80 Å) and 1 Rh at 2.81 Å [cuboctahedron]", "Rh": "8 Ti (4 at 2.75 and 4 at 2.81 Å) and 4 Ga at 2.75 Å [cuboctahedron]", "Ga1": "4 Ga at 2.78 Å and 8 Ti (4 at 2.80 and 4 at 2.81 Å) [cuboctahedron]", "Ga2": "8 Ti (2 at 2.74, 4 at 2.78 and 2 at 2.84 Å), 2 Rh at 2.75 Å and 2 Ga at 2.86 Å [cuboctahedron]", "Ga3": "8 Ti (4 at 2.77, 2 at 2.81 and 2 at 2.82 Å) and 4 Ga (2 at 2.78 and 2 at 2.86 Å) [cuboctahedron]"}, "shortest_distances_of_other_pairs_Å": {"Rh–Rh": 3.9}, "lowest_mixture_of_other_formulas": [{"formula": "TiGa", "space_group": "P4/mmm", "share_of_atoms": 0.5, "formation_energy_eV_per_atom": -0.527, "structure_is_from": "the Materials Project"}, {"formula": "Ti5Ga3", "space_group": "I4/mcm", "share_of_atoms": 0.333, "formation_energy_eV_per_atom": -0.507, "structure_is_from": "the Materials Project"}, {"formula": "Rh2TiGa", "space_group": "I4/mmm", "share_of_atoms": 0.167, "formation_energy_eV_per_atom": -0.951, "structure_is_from": "OQMD"}], "energy_above_that_mixture_meV_per_atom": 25}, "structure": {"cell": {"a": 3.903, "b": 7.882, "c": 11.99}, "sites": [["Ti", "4g", 0, 0.2454, 0], ["Ti", "8l", 0, 0.2493, 0.3329], ["Rh", "2b", 0, 0.5, 0.5], ["Ga", "2c", 0.5, 0.5, 0], ["Ga", "4i", 0, 0, 0.1615], ["Ga", "4j", 0.5, 0, 0.3354]], "relaxed_in": "r²SCAN", "before_relaxation": {"source": "a calculated one from the Alexandria database", "space_group": "Immm", "cell": {"a": 3.918, "b": 7.902, "c": 12.051}, "sites": [["Ti", "4g", 0, 0.2455, 0], ["Ti", "8l", 0, 0.2505, 0.3326], ["Rh", "2b", 0, 0.5, 0.5], ["Ga", "2c", 0.5, 0.5, 0], ["Ga", "4i", 0, 0, 0.1624], ["Ga", "4j", 0.5, 0, 0.3355]]}}, "notes_on_the_results": {"notes": ["The relaxed crystal is itself among the listed phases, one from Alexandria.", "DFT often gives a metal weak moments that the real one lacks, so this one's may not be real.", "In its magnetic order, a distortion shifts atoms by up to 0.01 Å, which is averaged out in the structure that is given."]}, "run_times": {"relaxation_and_ground_state": ["The learned potential PET-MAD, first guess at the structure, which DFT may not use (12 atoms): 11 s on 4 vCPUs (AMD EPYC).", "r²SCAN single point, 21 runs: from 14 s (12 atoms, 48 k-points, spin-polarised) to 2.6 min (24 atoms, 144 k-points, spin-polarised, light settings) on 4 vCPUs, summing to 21 min.", "r²SCAN single point, 13 runs (spin-polarised): from 9 s (12 atoms, 300 k-points, light settings) to 5.8 min (24 atoms, 320 k-points) on 16 vCPUs, summing to 13 min.", "r²SCAN single point, 3 runs (24 atoms, spin-polarised): from 3 s (144 k-points, light settings) to 5 s (320 k-points) on one H100 GPU, summing to 12 s.", "r²SCAN relaxation (12 atoms, 288 k-points, spin-polarised, 5 steps): 1.9 min on 4 vCPUs (Intel Xeon 6975P-C).", "r²SCAN relaxation, 4 runs: from 4 s (12 atoms, 640 k-points, 4 steps) to 6 s (24 atoms, 5×5×5 k-mesh, spin-polarised, 6 steps) on one H100 GPU, summing to 19 s.", "r²SCAN relaxation, 2 runs (spin-polarised): 72 s (24 atoms, 120 k-points, 4 steps) and 77 s (12 atoms, 288 k-points, 5 steps) on 16 vCPUs.", "r²SCAN single point (12 atoms, 189 k-points, spin-polarised, light settings): 10 min on 4 vCPUs (Intel Xeon 6975P-C).", "r²SCAN single point with band energies (24 atoms, 320 k-points, bands at 213 k-points, spin-polarised): 4.8 min on 16 vCPUs (Intel Xeon).", "Together these used 7.7 vCPU-hours and 31 s of an H100."]}}